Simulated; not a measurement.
{"formula": "Ti2V4In3C3", "space_group": "C2/c", "property": "plasma frequency and Fermi velocity", "method": {"name": "r²SCAN", "program": "The DFT code and BoltzTraP2 26.3.1", "known_error": "In our tests on 28 metals, its plasma frequencies missed the measured ones by 13% in the median and were mostly too high, most of all in the magnets Fe and FeSn, at 1.7 and 2.6 times the measured."}, "notes": ["BoltzTraP2 interpolated the bands from 3634 irreducible k-points. The sums over the Fermi surface are at 300 K, without spin–orbit coupling. The plasma frequency is Drude's, unscreened. All electrons are taken to have one mean free path λ, which isn't calculated. Correlations that make electrons heavier are left out."], "structure": {"cell": {"a": 9.185, "b": 5.308, "c": 13.97, "beta": 102.71}, "sites": [["Ti", "8f", 0.0538, 0.082, 0.9167], ["V", "8f", 0.1077, 0.4132, 0.0739], ["V", "8f", 0.2272, 0.4184, 0.4262], ["In", "4e", 0, 0.5698, 0.25], ["In", "8f", 0.174, 0.0904, 0.2511], ["C", "4c", 0.25, 0.25, 0], ["C", "8f", 0.0846, 0.2533, 0.5]], "relaxed_in": "r²SCAN", "starting_structure": "a calculated one from the Open Quantum Materials Database"}, "values": {"plasma_frequency_eV": 2.07, "rms_fermi_velocity_1e5_m_per_s": 1.96, "resistivity_times_mean_free_path_1e-16_ohm_m2": 26.6, "lowest_plasma_frequency_eV": 1.9, "highest_plasma_frequency_eV": 2.17, "resistivity_times_mean_free_path_along_best_axis_1e-16_ohm_m2": 24.4, "resistivity_times_mean_free_path_along_worst_axis_1e-16_ohm_m2": 31.4}, "ground_state": {"method": "r²SCAN", "program": "dft", "energy_above_hull_meV_per_atom": 1, "magnetic_order": "none"}, "notes_on_the_results": {"notes": ["The plasma frequency is 2.17 eV along b, 2.11 at 10° from the normal to the bc plane and 1.90 at 10° from c, with a root mean square of 2.07. On their own k-mesh, these sums have 0.59 states per eV and atom at the Fermi level.", "The resistivity times λ is 24.4 × 10⁻¹⁶ Ω m² along b, 25.1 at 11° from the normal to the bc plane and 31.4 at 11° from c, with a harmonic mean of 26.6."]}, "run_times": {"this_property": ["r²SCAN single point with band energies, 13 runs (24 atoms, 160 k-points): from 39 s (bands at 320 k-points) to 3.5 min (bands at 909 k-points) on 16 vCPUs, summing to 23 min.", "BoltzTraP2, band interpolation and Boltzmann transport, 4 runs (24 atoms): from 4 s (11 bands, 70 irreducible k-points) to 13 s (12 bands, 1,313 irreducible k-points) on 4 vCPUs (AMD EPYC), summing to 27 s.", "BoltzTraP2, band interpolation and Boltzmann transport (24 atoms, 12 bands, 3,634 irreducible k-points): 98 s on 32 vCPUs (AMD EPYC).", "Together these used 7.1 vCPU-hours."]}}